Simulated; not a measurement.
{"material": "amorphous SiO₂/largely crystalline HfO₂ with an oxide layer of 75% Ba and 25% Y", "family": "dipole layers between amorphous silica and largely crystalline hafnia", "design": {"dopant": "Ba", "codopant": "Y", "share": 25}, "added_cations_1e14_per_cm2": {"Ba": 5.44, "Y": 1.81}, "method": "Learned potentials made this structure. NEP89 quenched the two films, and PET-MAD relaxed them, and then, with every mass set to 25 u, melted the middle of the stack at 5000 K, held it at 3200 K for 4.5 ps, cooled it to 1400 K in 9 ps and then to 100 K, and relaxed it. r²SCAN at 500 eV (PAW, Γ point, dipole correction) then relaxed it for up to 12 steps, towards 0.12 eV/Å. Atoms tagged 0 stayed where the potentials put them, and those tagged 2 moved as one body. The undoped stacks' and crystalline oxides' values were calculated beforehand in the DFT code, with the same PAW files. A threshold shift is the vacuum step of a blank, which is the same stack with a layer of HfO₂, less this stack's.", "check_against_measurements": "This method missed its check: for six elements, differences between mean shifts were 0.32 V off, where 0.25 was allowed and predicting no change gives 0.44. That supports a large change's direction, and not its size. The other quantities are unchecked. No measured shift was compared for Ba. Measured with Y alone, in other stacks: −0.14 V for 0.1 nm of its oxide, and −0.22 V for 0.7 nm (Zheng et al., IEEE Transactions on Electron Devices, 2022).", "limits": "There is no silicon channel, gate metal or fixed charge, and the layer was put at the interface by hand. The potentials have no explicit long-range electrostatics. PET-MAD's energies favour large dipoles more than r²SCAN's do, so it probably exaggerates differences between layers. The slab's free faces can set its gap. The melt's height is fixed by an assumed volume for each oxide, which the added thickness mostly repeats.", "note": "This is one small glass. Its step scatters from glass to glass by 0.6 to 1.2 V, depending on the layer, so only the mean of many is a prediction. A state's shares are as the DFT code divides it among the atoms, and another division would give other shares.", "zero_of_the_shifts": "The blank only adds HfO₂ to HfO₂, which should shift nothing, yet its vacuum step lies 0.26 ± 0.05 V from that of the stack with no layer, for an unknown cause. So the zero of these shifts is unsure by about that much, and those from the blank were mostly more negative than the measured ones.", "threshold_shift_of_all_cells_V": {"mean": -1.22, "standard_error": 0.086, "cells": 128, "mean_from_the_stack_with_no_layer": -0.955}, "r2SCAN": {"vacuum_step_hafnia_less_silica_eV": -0.478, "slab_gap_eV": 3.612, "highest_filled_state_shares": {"O": 0.95, "Si": 0.03, "Hf": 0.0, "Ba": 0.03, "Y": 0.0}, "lowest_empty_state_shares": {"O": 0.57, "Si": 0.19, "Hf": 0.02, "Ba": 0.21, "Y": 0.01}, "threshold_shift_V": -0.911, "largest_force_left_eV_per_angstrom": 0.095, "dopants": {"Ba": {"effective_coordination_number": 5.51, "oxygen_bond_angstrom": 2.708, "share_of_its_oxygens_on_Si": 0.52, "share_of_its_oxygens_on_Hf": 0.52}, "Y": {"effective_coordination_number": 4.65, "oxygen_bond_angstrom": 2.228, "share_of_its_oxygens_on_Si": 0.2, "share_of_its_oxygens_on_Hf": 0.7}}, "Si_O_Si_bridges": 44, "oxygens_on_one_Si": 8, "O_O_bonds": 0}, "structure_from_the_learned_potentials": {"cell_angstrom": [10.5, 10.5, 30.0], "elements": "O O O Si O O Si Si O O O O O O Si O O Si Si O O O Si O O Si Si Si Si O O O Si Si O O O O O O O O O Si O Si O O O O O O Si Si Si O Si O Si O Si O O Si O Si Si O O O O O O O Hf O O O Hf O O O Hf O O O O Hf Hf Hf O Hf Hf Hf O Hf Hf O Hf O Hf Hf O O O Hf Hf O O O O O Hf O O O Hf O O O Hf Hf O Hf O Hf Hf O O O O O O O O O Hf O O O O O O O Ba O Ba O O O O Ba Ba O O Y Ba O O Y Ba", "tags": "00101011101100111000011000001111010101111000110011001100011111110000110021212221121112122211212111211121221221111212221222212111111222112222121211111111111111111", "positions_angstrom": [[1.993, 1.491, 9.05], [4.124, 2.274, 7.653], [3.978, 3.322, 15.335], [9.264, 4.665, 6.128], [8.995, 8.629, 10.103], [5.684, 2.677, 5.621], [4.889, 8.9, 9.354], [3.552, 4.113, 11.239], [8.521, 0.271, 10.853], [8.797, 4.752, 7.683], [7.66, 8.888, 12.48], [0.794, 5.798, 9.908], [2.145, 7.383, 8.113], [10.11, 0.345, 8.805], [5.828, 6.007, 9.988], [2.257, 0.418, 11.522], [3.488, 3.654, 9.745], [0.971, 0.713, 8.042], [4.201, 2.12, 6.047], [4.209, 0.537, 5.685], [8.827, 8.846, 6.138], [3.863, 2.753, 12.087], [8.789, 10.104, 9.352], [0.707, 1.694, 6.759], [6.186, 9.282, 6.118], [2.077, 8.446, 6.88], [9.853, 7.606, 6.448], [4.667, 9.713, 6.506], [2.696, 2.336, 15.353], [5.302, 7.908, 12.942], [6.761, 6.781, 11.08], [6.621, 4.895, 9.119], [0.854, 7.152, 9.077], [0.742, 5.369, 11.481], [7.365, 2.613, 7.752], [2.239, 4.82, 11.858], [4.688, 10.034, 8.094], [2.166, 1.861, 13.858], [2.261, 8.533, 12.433], [1.078, 8.486, 10.149], [1.466, 3.016, 16.181], [10.065, 7.369, 8.074], [2.804, 2.816, 5.474], [7.881, 3.848, 8.67], [3.515, 9.062, 10.129], [8.743, 3.401, 11.721], [1.689, 9.894, 7.485], [1.978, 3.761, 7.751], [0.363, 6.638, 12.386], [5.162, 7.258, 9.092], [3.549, 8.567, 6.205], [7.71, 10.076, 8.141], [3.131, 1.295, 12.651], [0.832, 8.03, 13.029], [2.926, 2.761, 8.62], [8.186, 3.61, 5.455], [1.425, 3.113, 6.366], [5.991, 9.248, 10.52], [8.944, 9.328, 11.598], [7.419, 4.015, 12.416], [6.327, 8.213, 11.786], [9.121, 2.14, 12.627], [10.106, 4.324, 11.767], [2.232, 9.332, 11.008], [9.304, 6.249, 5.712], [7.235, 2.443, 6.13], [7.643, 9.903, 6.531], [7.726, 0.898, 5.839], [8.51, 3.273, 10.043], [1.198, 7.782, 14.563], [0.268, 4.088, 5.795], [0.856, 7.983, 5.896], [8.295, 4.921, 24.492], [6.554, 9.337, 20.256], [1.75, 3.168, 24.116], [7.114, 4.654, 20.479], [8.292, 1.422, 24.488], [0.279, 10.169, 22.731], [9.665, 8.418, 23.017], [9.791, 5.375, 16.515], [7.203, 1.636, 19.687], [0.277, 3.17, 22.729], [0.284, 7.139, 16.235], [7.416, 1.138, 15.533], [9.232, 3.586, 18.531], [3.002, 10.176, 22.533], [9.032, 9.891, 18.722], [1.751, 10.169, 24.118], [1.751, 6.668, 24.112], [7.002, 6.668, 24.12], [4.683, 6.471, 15.596], [2.824, 3.332, 20.277], [4.417, 8.421, 23.015], [2.995, 10.078, 20.332], [3.045, 8.421, 24.484], [8.112, 10.462, 20.39], [8.451, 6.5, 20.405], [9.103, 8.12, 15.814], [6.998, 3.168, 24.117], [2.939, 1.01, 16.34], [8.477, 3.115, 20.281], [0.294, 4.837, 18.379], [0.602, 1.42, 24.544], [4.19, 8.386, 20.885], [3.045, 4.918, 24.483], [9.665, 1.419, 23.017], [1.299, 1.313, 17.598], [5.854, 8.423, 24.545], [5.527, 3.168, 22.727], [4.065, 3.608, 18.784], [4.082, 9.937, 18.694], [1.364, 2.898, 18.899], [5.486, 8.498, 18.907], [3.004, 6.67, 22.529], [1.715, 5.17, 19.98], [5.53, 6.671, 22.73], [4.412, 1.418, 23.017], [0.604, 4.922, 24.542], [9.896, 6.724, 18.902], [8.253, 10.169, 22.534], [7.0, 10.169, 24.117], [9.663, 4.919, 23.017], [8.295, 8.419, 24.49], [5.586, 5.055, 19.31], [0.604, 8.416, 24.543], [2.936, 6.691, 20.438], [0.153, 8.747, 19.186], [9.501, 1.453, 20.95], [1.707, 5.848, 17.224], [1.327, 0.073, 19.262], [9.597, 4.906, 20.894], [8.252, 6.669, 22.534], [0.28, 6.668, 22.723], [5.853, 4.919, 24.542], [4.164, 4.955, 20.931], [3.631, 1.469, 20.751], [4.416, 4.919, 23.013], [5.851, 1.418, 24.543], [2.998, 3.165, 22.53], [3.044, 1.421, 24.492], [1.697, 8.275, 20.391], [8.249, 3.173, 22.533], [9.296, 8.392, 20.873], [5.531, 10.17, 22.724], [3.856, 8.85, 14.924], [10.206, 0.916, 16.646], [5.55, 1.661, 17.483], [5.97, 4.54, 17.472], [6.857, 6.801, 19.151], [4.296, 0.416, 13.262], [4.723, 5.264, 11.049], [7.293, 6.525, 16.544], [9.503, 2.917, 15.146], [10.212, 9.158, 12.59], [4.244, 6.642, 18.822], [3.711, 5.056, 16.795], [6.74, 1.224, 13.055], [6.413, 9.04, 17.239], [0.916, 8.596, 17.402], [8.44, 10.044, 16.561], [5.578, 5.317, 13.542]]}, "structure_after_r2SCAN": {"cell_angstrom": [10.5, 10.5, 30.0], "elements": "O O O Si O O Si Si O O O O O O Si O O Si Si O O O Si O O Si Si Si Si O O O Si Si O O O O O O O O O Si O Si O O O O O O Si Si Si O Si O Si O Si O O Si O Si Si O O O O O O O Hf O O O Hf O O O Hf O O O O Hf Hf Hf O Hf Hf Hf O Hf Hf O Hf O Hf Hf O O O Hf Hf O O O O O Hf O O O Hf O O O Hf Hf O Hf O Hf Hf O O O O O O O O O Hf O O O O O O O Ba O Ba O O O O Ba Ba O O Y Ba O O Y Ba", "tags": "00101011101100111000011000001111010101111000110011001100011111110000110021212221121112122211212111211121221221111212221222212111111222112222121211111111111111111", "positions_angstrom": [[1.993, 1.491, 9.05], [4.124, 2.274, 7.653], [3.999, 3.516, 15.036], [9.264, 4.665, 6.128], [8.968, 8.64, 10.1], [5.684, 2.677, 5.621], [4.88, 8.904, 9.359], [3.589, 4.136, 11.189], [8.495, 0.295, 10.833], [8.797, 4.752, 7.683], [7.627, 8.934, 12.483], [0.817, 5.788, 9.89], [2.145, 7.383, 8.113], [10.11, 0.345, 8.805], [5.864, 6.037, 9.984], [2.224, 0.406, 11.467], [3.491, 3.725, 9.685], [0.971, 0.713, 8.042], [4.201, 2.12, 6.047], [4.209, 0.537, 5.685], [8.827, 8.846, 6.138], [3.888, 2.728, 11.957], [8.785, 10.112, 9.351], [0.707, 1.694, 6.759], [6.186, 9.282, 6.118], [2.077, 8.446, 6.88], [9.853, 7.606, 6.448], [4.667, 9.713, 6.506], [2.672, 2.597, 15.113], [5.279, 7.944, 12.962], [6.768, 6.842, 11.067], [6.64, 4.917, 9.105], [0.854, 7.152, 9.077], [0.782, 5.362, 11.462], [7.365, 2.613, 7.752], [2.3, 4.861, 11.84], [4.688, 10.034, 8.094], [2.115, 1.997, 13.688], [2.218, 8.521, 12.414], [1.053, 8.479, 10.128], [1.55, 3.511, 15.883], [10.065, 7.369, 8.074], [2.804, 2.816, 5.474], [7.881, 3.848, 8.67], [3.487, 9.034, 10.105], [8.763, 3.455, 11.719], [1.689, 9.894, 7.485], [1.978, 3.761, 7.751], [0.342, 6.62, 12.356], [5.181, 7.275, 9.077], [3.549, 8.567, 6.205], [7.71, 10.076, 8.141], [3.095, 1.322, 12.559], [0.778, 8.027, 12.997], [2.926, 2.761, 8.62], [8.186, 3.61, 5.455], [1.425, 3.113, 6.366], [5.95, 9.288, 10.538], [8.901, 9.356, 11.588], [7.519, 4.202, 12.435], [6.292, 8.245, 11.802], [9.04, 2.167, 12.61], [10.211, 4.248, 11.735], [2.208, 9.316, 10.988], [9.304, 6.249, 5.712], [7.235, 2.443, 6.13], [7.643, 9.903, 6.531], [7.726, 0.898, 5.839], [8.501, 3.299, 10.048], [1.072, 7.818, 14.541], [0.268, 4.088, 5.795], [0.856, 7.983, 5.896], [8.314, 5.478, 24.233], [6.938, 9.259, 20.129], [1.769, 3.725, 23.857], [6.988, 5.149, 20.203], [8.311, 1.979, 24.229], [0.298, 10.727, 22.472], [9.684, 8.976, 22.758], [9.548, 5.788, 16.501], [7.054, 2.013, 19.57], [0.296, 3.728, 22.47], [0.095, 7.496, 16.276], [7.337, 1.571, 15.386], [9.197, 3.872, 18.38], [3.021, 10.733, 22.274], [9.077, 10.471, 18.525], [1.77, 10.726, 23.859], [1.77, 7.225, 23.853], [7.021, 7.226, 23.861], [4.312, 6.644, 15.398], [2.817, 3.889, 20.081], [4.436, 8.978, 22.756], [3.07, 10.629, 20.092], [3.064, 8.978, 24.225], [8.099, 10.917, 20.189], [8.321, 7.227, 20.106], [9.021, 8.569, 15.691], [7.017, 3.726, 23.858], [2.835, 1.389, 16.233], [8.289, 3.583, 20.075], [0.084, 5.322, 18.495], [0.621, 1.977, 24.285], [4.265, 8.922, 20.64], [3.064, 5.476, 24.224], [9.684, 1.976, 22.758], [1.215, 1.906, 17.426], [5.873, 8.98, 24.286], [5.546, 3.725, 22.468], [3.971, 4.116, 18.497], [4.295, 10.502, 18.568], [1.32, 3.49, 18.724], [5.552, 8.912, 18.762], [3.023, 7.228, 22.27], [1.67, 5.693, 19.961], [5.548, 7.228, 22.471], [4.431, 1.976, 22.758], [0.623, 5.479, 24.283], [9.804, 7.386, 18.637], [8.272, 10.727, 22.274], [7.019, 10.726, 23.858], [9.682, 5.477, 22.758], [8.314, 8.976, 24.231], [5.554, 5.525, 18.915], [0.623, 8.974, 24.284], [2.947, 7.209, 20.191], [0.224, 9.336, 18.966], [9.434, 1.955, 20.702], [1.51, 6.2, 17.257], [1.412, 0.633, 19.006], [9.5, 5.517, 20.496], [8.271, 7.226, 22.275], [0.298, 7.226, 22.464], [5.872, 5.476, 24.282], [4.184, 5.48, 20.649], [3.661, 2.031, 20.519], [4.435, 5.476, 22.754], [5.87, 1.976, 24.284], [3.017, 3.722, 22.27], [3.063, 1.978, 24.233], [1.784, 8.838, 20.128], [8.268, 3.73, 22.274], [9.45, 8.962, 20.663], [5.55, 10.728, 22.465], [3.607, 8.999, 14.929], [10.165, 1.444, 16.446], [5.487, 2.081, 17.222], [5.959, 4.894, 17.125], [6.859, 7.171, 18.676], [4.221, 0.448, 13.235], [4.775, 5.264, 11.029], [7.094, 7.023, 16.104], [9.339, 3.416, 15.059], [10.185, 9.168, 12.544], [4.247, 7.193, 18.573], [3.334, 5.229, 16.559], [6.663, 1.344, 12.96], [6.419, 9.501, 17.074], [0.965, 9.05, 17.195], [8.426, 10.513, 16.398], [5.462, 5.328, 13.592]]}, "run_times": ["melt and quench of 2 cells with the learned potential PET-MAD, 64 runs (161 atoms): 1,936 to 6,638 s each on 4 vCPUs (AMD EPYC, Intel Xeon).", "r²SCAN relaxation, 128 runs (161 atoms): 107 to 960 s each on 16 vCPUs (AMD EPYC, Intel Xeon).", "HSE06 single point, 4 runs (161 atoms): 423 to 945 s each on 16 vCPUs (AMD EPYC, Intel Xeon)."]}